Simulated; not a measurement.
{"formula": "CdZn(SCN)4", "space_group": "I-4", "property": "orbital make-up of the electronic states", "method": {"name": "r²SCAN, with Löwdin's projections of the states", "program": "our DFT code", "known_error": "In our tests on 61 crystals, our DFT code and VASP agreed within 0.05 eV on a centre and 1 point on a share nine times in ten, but another choice of orbitals often changes a share by 10 to 60% of itself, and typically moves a centre by 0.1 eV, or by 0.3 for an early metal's d and 0.7 for a metal's p."}, "notes": ["Our DFT code projects the states on free atoms' orbitals, made orthogonal by Löwdin's method, and our own script averages over energy, so counts and shares are approximate.", "A shell's centre is the mean energy of the middle 80% of its filled states, over all its element's atoms, and its marks are the means around their 10% and 90% points. Its count includes its share of the bonds, so a formally empty shell has one too.", "What a shell has below the lowest energy that is counted, as in the 2s bands of N, O and F, is left out, so its count can be short.", "In our tests against measurement (in arXiv:1505.05245 and arXiv:2007.11150), r²SCAN put the d states of Zn and Cd 1.6 to 3.2 eV too high.", "Energies are from the valence-band top, and states are counted down to −12 eV, or −17 for Cd 4d and Zn 3d. A shell may have gaps between its marks, so its centre is a mean and needn't be a level. Weight in a distant band can pull a mark far out, and the centre too.", "The shares of the highest filled and the lowest empty state are means over any states that are degenerate with them. Those within 0.3 eV can differ, since a flatter band nearby can outweigh that state.", "The remaining notes are on the crystal's structure and ground state.", "The gap in r²SCAN is typically 20 to 30% too narrow, by our tests."], "caution": "Some of these results are doubtful; see the notes after them.", "structure": {"cell": {"a": 11.116, "c": 4.548}, "sites": [["Cd", "2a", 0, 0, 0], ["Zn", "2c", 0, 0.5, 0.25], ["C", "8g", 0.0734, 0.2753, 0.8849], ["N", "8g", 0.0441, 0.3611, 0.0131], ["S", "8g", 0.1179, 0.1571, 0.6993]], "relaxed_in": "r²SCAN", "starting_structure": "a measured one from the Crystallography Open Database"}, "values": {"filled_shells": {"Cd 4d": {"electrons_per_atom": 10.0, "centre_eV": -7.4, "lower_mark_eV": -7.7, "upper_mark_eV": -6.5}, "Zn 3d": {"electrons_per_atom": 9.9, "centre_eV": -4.87, "lower_mark_eV": -6.9, "upper_mark_eV": -2.9}, "C 2p": {"electrons_per_atom": 2.1, "centre_eV": -3.79, "lower_mark_eV": -5.2, "upper_mark_eV": -2.9}, "N 2p": {"electrons_per_atom": 3.8, "centre_eV": -3.54, "lower_mark_eV": -7.1, "upper_mark_eV": -0.3}, "S 3p": {"electrons_per_atom": 4.3, "centre_eV": -1.95, "lower_mark_eV": -5.8, "upper_mark_eV": -0.1}}, "shares_within_0.3_eV_of_the_valence_band_top_percent": {"S 3p": 71, "N 2p": 25, "Zn 3d": 1, "Cd 4d": 1, "the rest": 1}, "shares_within_0.3_eV_of_the_conduction_band_bottom_percent": {"N 2p": 17, "C 2p": 15, "S 3p": 12, "the rest": 57}, "shares_of_the_highest_filled_state_percent": {"S 3p": 72, "N 2p": 24, "Cd 4d": 2, "the rest": 1}, "shares_of_the_lowest_empty_state_percent": {"S 3p": 13, "N 2p": 10, "C 2p": 8, "the rest": 70}}, "ground_state": {"method": "r²SCAN", "program": "our DFT code", "energy_above_hull_meV_per_atom": 271, "magnetic_order": "none"}, "notes_on_the_results": {"notes": ["The rest of the states lies in shells that aren't named, such as most elements' outer s, or in no orbital, as between the atoms. At the conduction-band bottom it is so large that the named shells are a poor description. Most metals' empty p shells aren't projected on, so their neighbours' counts and shares take in part of that weight."]}, "run_times": {"this_property": ["Our DFT code, r²SCAN single point with density of states (14 atoms, 6×6×6 k-mesh, 13×13×13 k-mesh for the density of states): 58 s on 16 vCPUs (AMD EPYC)."]}}